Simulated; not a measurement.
{"title": "On β-ZrF₄(100), one Zr atom takes 1 Br in exchange for the surface's halide", "sort": "ligand exchange", "process": "A model of a step in thermal atomic layer etching. Materials and reagents are varied systematically, so this pair needn't be a known or workable etch.", "surface": "β-ZrF₄(100). The reacting atom is one of the top Zr atoms, chosen for its low coordination. It starts with 6 F as neighbours, of which 1 F is terminal.", "notation": "Each energy is that of its equation's right side less the left, so it's negative where energy is released. What isn't in square brackets is a gas.", "series": [{"series": "On fluorides and fluorinated surfaces, a metal atom takes 1 Br in exchange for the surface's halide", "what_changes": "the surface", "here": "β-ZrF₄(100)"}, {"series": "On surfaces of ZrF₄, a metal atom takes 1 Br in exchange for the surface's halide", "what_changes": "the face or the site", "here": "β-ZrF₄(100)"}, {"series": "On β-ZrF₄(100), one Zr atom takes 1 of an anionic ligand in exchange for the surface's halide", "what_changes": "the ligand", "here": "Br"}, {"series": "On β-ZrF₄(100), one Zr atom takes one Br after another", "what_changes": "their number", "here": 1}], "method": {"slab": "The slab was cut from the crystal, at r²SCAN+rVV10's lattice, as a stoichiometric and nonpolar one whose ending the learned potential PET-MAD chose. Both its sides were relaxed in r²SCAN+rVV10 before its lowest atoms were held. For this record DFT relaxed all but the 54 held atoms of the slab's 160 (Zr₃₂F₁₂₈), in a periodic cell of 12.59 by 12.59 Å at 75° (1.54 nm²) that is 32.5 Å high.", "dft": "Plane-wave PAW DFT in our DFT code, with a cutoff of 570 eV (around which the plane waves fade out), the Γ point alone, Gaussian smearing of 0.02 eV and a dipole correction. Each gas is one molecule in a box, at the same cutoff. Structures were converged on r²SCAN+rVV10's own forces, to 0.03 eV/Å unless a doubt says otherwise, by our optimiser, in which a learned potential only chooses the next point. Each energy is then a single point with a search for lower electronic states, magnetic ones included. The values in HSE06-D3(BJ), rev-vdW-DF2, RPBE and ωB97M-V are such single points on r²SCAN+rVV10's structures, and not those methods' own minima or saddles. RPBE has no dispersion term, so can put a state that dispersion binds, as it does a large adsorbed molecule, far too high.", "search": "Each changed surface was searched with the potential PET-MAD-S 1.6, learned from r²SCAN without spin, with D3(BJ) added, in 144 to 480 relaxations from random starts, short hot dynamics, ligands placed anew and hops of anions. Only forms in which every ligand is whole and bonded to the reacting atom, and no other metal atom has moved by over 1.6 Å, were counted. Those counts include a deeper search, from new starts and with more moves of anions, for the surface without its Zr atom and 4 F. The vacancy was also searched without the limit on moves, which gained 0.1 eV at most. Molecules' shapes and spins were searched with the learned potential OrbMol-v2. DFT relaxed the lowest one or few of each, and its own lowest is given. A lower form may exist.", "crystal": "The bulk crystal is ZrF₄ in the space group C2/c, relaxed in r²SCAN+rVV10, with a 3×3×4 mesh of k-points."}, "known_errors": ["This sort missed our check against the temperatures at which chlorosilanes and TiCl₄ begin to etch fluoride powders, which tests only an order. Over 17 cases, the energy of an atom's whole removal from one flat face in r²SCAN+rVV10 put 28 of 38 like pairs (74%) in the measured order, where the mark was 75% and chance gives 50%. Those cases rest on seven slabs, and no other ligand or sort of surface was tested.", "A search with twice the effort and another seed led DFT to a form of one of the changed surfaces over 0.1 eV lower in 11 of 46 repeated cases (by up to 1.33 eV). Those repeats were made without any deeper search. On halides, slabs with 1.5 to 2.1 times the atoms changed 12 cases' energies by 0.076 eV on average (2.1% of their mean size), and by at most 0.22. VASP, on the same structures and where it found the same total moments, changed 26 cases' energies by 0.035 eV on average (1.3% of their mean size), and by at most 0.18. A finer k-mesh changed 24 cases' energies by 0.007 eV on average (0.2% of their mean size), and by at most 0.08.", "With two or more ligands on the atom, one search alone can miss a far lower form. ", "Molecules and crystals passed our check of the changes between like cases, against measured or tabulated enthalpies, which include the vibrations that these energies lack. r²SCAN+rVV10's mean errors, with their shares of the enthalpies' mean size, were 0.17 eV (5%) for 19 sublimations of halides, 0.10 eV (9%) for 13 gaseous dimers and adducts, 0.31 eV (33%) for 9 gas reactions that each exchange two to four F for Cl (half of it from InF₃ alone) and 0.33 eV (35%) for 4 reactions that form gaseous acetylacetonates. In the first two groups its values mostly lie above the enthalpies. On r²SCAN+rVV10's structures the four shares were 4, 8, 50 and 52% in HSE06-D3(BJ); 11, 10, 39 and 46% in rev-vdW-DF2; 43, 42, 41 and 53% in RPBE; 4, 5, 35 and 24% in ωB97M-V.", "Energies are electronic ones, extrapolated to no smearing, with no zero-point, thermal or entropy terms and no spin–orbit coupling. They hold for this slab and coverage, and the slab's size wasn't varied for this case.", "These are differences between minima. No barrier was calculated, nor any decomposition of the ligands, and each gas is the one written molecule, though some would condense or form larger ones."], "values": [{"quantity": "energy to take up the last ligand from its acid", "definition": "[the starting surface] + HBr → [the surface with 1 Br on its Zr atom and 1 F fewer] + HF", "eV": {"r²SCAN+rVV10": 0.24, "HSE06-D3(BJ)": 0.14, "rev-vdW-DF2": 0.28, "RPBE": 0.42, "ωB97M-V": 0.28}, "agreement": "The 4 methods with dispersion agree on the sign, and span 0.14 eV, or 58% of r²SCAN+rVV10's value. RPBE, without dispersion, has the same sign as r²SCAN+rVV10."}, {"quantity": "energy for the atom to leave with its ligands", "definition": "[the surface with 1 Br on its Zr atom and 1 F fewer] → [the surface without its Zr atom and 4 F] + ZrF₃Br", "eV": {"r²SCAN+rVV10": 3.39, "HSE06-D3(BJ)": 3.09, "rev-vdW-DF2": 2.52, "RPBE": 0.46, "ωB97M-V": 3.43}, "agreement": "The 4 methods with dispersion agree on the sign, and span 0.91 eV, or 27% of r²SCAN+rVV10's value. RPBE, without dispersion, has the same sign as r²SCAN+rVV10."}, {"quantity": "energy for the atom to leave as its plain halide", "definition": "[the starting surface] → [the surface without its Zr atom and 4 F] + ZrF₄", "eV": {"r²SCAN+rVV10": 3.45, "HSE06-D3(BJ)": 3.1, "rev-vdW-DF2": 2.56, "RPBE": 0.65, "ωB97M-V": 3.49}, "agreement": "The 4 methods with dispersion agree on the sign, and span 0.93 eV, or 27% of r²SCAN+rVV10's value. RPBE, without dispersion, has the same sign as r²SCAN+rVV10."}, {"quantity": "energy of the whole removal from this site", "definition": "[the starting surface] + HBr → [the surface without its Zr atom and 4 F] + ZrF₃Br + HF", "eV": {"r²SCAN+rVV10": 3.63, "HSE06-D3(BJ)": 3.22, "rev-vdW-DF2": 2.79, "RPBE": 0.88, "ωB97M-V": 3.7}, "agreement": "The 4 methods with dispersion agree on the sign, and span 0.91 eV, or 25% of r²SCAN+rVV10's value. RPBE, without dispersion, has the same sign as r²SCAN+rVV10."}, {"quantity": "energy of the whole removal from the bulk crystal", "definition": "[one Zr atom's share of the bulk crystal] + HBr → ZrF₃Br + HF", "eV": {"r²SCAN+rVV10": 2.77, "HSE06-D3(BJ)": 2.41, "rev-vdW-DF2": 2.12, "RPBE": 0.61, "ωB97M-V": 2.83}, "agreement": "The 4 methods with dispersion agree on the sign, and span 0.71 eV, or 26% of r²SCAN+rVV10's value. RPBE, without dispersion, has the same sign as r²SCAN+rVV10."}, {"quantity": "energy to take up the last ligand from another reagent", "definition": "[the starting surface] + SiBr₄ → [the surface with 1 Br on its Zr atom and 1 F fewer] + SiFBr₃", "eV": {"r²SCAN+rVV10": -0.31, "HSE06-D3(BJ)": -0.27, "rev-vdW-DF2": -0.2, "RPBE": -0.04, "ωB97M-V": -0.26}, "agreement": "The 4 methods with dispersion agree on the sign, and span 0.11 eV, or 35% of r²SCAN+rVV10's value. RPBE, without dispersion, has the same sign as r²SCAN+rVV10."}, {"quantity": "energy of the whole removal from this site by that reagent", "definition": "[the starting surface] + SiBr₄ → [the surface without its Zr atom and 4 F] + ZrF₃Br + SiFBr₃", "eV": {"r²SCAN+rVV10": 3.08, "HSE06-D3(BJ)": 2.82, "rev-vdW-DF2": 2.31, "RPBE": 0.42, "ωB97M-V": 3.17}, "agreement": "The 4 methods with dispersion agree on the sign, and span 0.86 eV, or 28% of r²SCAN+rVV10's value. RPBE, without dispersion, has the same sign as r²SCAN+rVV10."}], "states": {"about": "All of these are r²SCAN+rVV10's, unless a key names another method. An atom's number is its place in the cell, and a bonded neighbour is any atom within about 1.3 times the sum of the covalent radii. A slab's gap and edges are those of the whole thin slab at its k-points, surface states and underside included, so they aren't the material's own. Where a molecule has no bound empty level, its LUMO is a state of its box. The dipole is the whole cell's, and is positive where its positive end is on top. Numbers differ from state to state. Positions are those of the reacting atom, its ligands and their bonded neighbours, or of the atoms around a vacancy, with the vacuum along +z.", "each": [{"state": "the starting surface", "formula": "Zr₃₂F₁₂₈", "bonded_neighbours_Å": {"Zr25": "F143 1.87, F133 2.02, F110 2.03, F119 2.04, F124 2.05, F116 2.12"}, "bonds_that_tie_it_to_the_surface_Å": {"Zr25": [2.02, 2.03, 2.04, 2.05, 2.12]}, "bader_charges_e": {"Zr25": 2.88}, "gap_eV": {"r²SCAN+rVV10": 5.56, "HSE06-D3(BJ)": 7.06}, "band_edges_from_the_vacuum_eV": {"r²SCAN+rVV10": {"highest_filled": -10.82, "lowest_empty": -5.26}, "HSE06-D3(BJ)": {"highest_filled": -11.98, "lowest_empty": -4.92}}, "dipole_e_Å": 0.01, "positions_Å": "Zr25 15.18 11.83 17.91; F110 17.09 11.22 18.23; F116 15.98 12.85 16.23; F119 13.26 11.81 17.20; F124 15.23 10.32 16.52; F133 14.82 13.74 18.44; F143 14.66 11.03 19.52"}, {"state": "the surface with 1 Br on its Zr atom and 1 F fewer", "formula": "Zr₃₂BrF₁₂₇", "other_starts_relaxed_by_dft_lie_higher_by_eV": [0.12, 0.3, 0.3], "bonded_neighbours_Å": {"Zr25": "F133 2.01, F110 2.03, F119 2.04, F124 2.05, F116 2.12, Br160 2.47"}, "bonds_that_tie_it_to_the_surface_Å": {"Zr25": [2.01, 2.03, 2.04, 2.05, 2.12]}, "ligands'_bonds_to_metal_atoms_Å": ["Br: Br160–Zr25 2.47"], "rise_from_its_starting_place_Å": 0.0, "bader_charges_e": {"Zr25": 2.75, "Br160": -0.51}, "gap_eV": {"r²SCAN+rVV10": 3.45, "HSE06-D3(BJ)": 4.37}, "band_edges_from_the_vacuum_eV": {"r²SCAN+rVV10": {"highest_filled": -8.63, "lowest_empty": -5.19}, "HSE06-D3(BJ)": {"highest_filled": -9.2, "lowest_empty": -4.84}}, "dipole_e_Å": 0.07, "positions_Å": "Zr25 15.17 11.82 17.91; F110 17.10 11.23 18.20; F116 15.97 12.85 16.24; F119 13.27 11.83 17.18; F124 15.23 10.33 16.50; F133 14.83 13.73 18.44; Br160 14.48 10.67 19.99"}, {"state": "HBr", "formula": "HBr", "bonded_neighbours_Å": {"H1": "Br2 1.42"}, "bader_charges_e": {"H1": 0.13, "Br2": -0.13}}, {"state": "HF", "formula": "HF", "bonded_neighbours_Å": {"H1": "F2 0.92"}, "bader_charges_e": {"H1": 0.72, "F2": -0.72}}, {"state": "the surface without its Zr atom and 4 F", "formula": "Zr₃₁F₁₂₄", "other_starts_relaxed_by_dft_lie_higher_by_eV": [0.0, 0.06, 0.11, 0.2], "bonded_neighbours_Å": {"F121": "Zr27 1.91", "F129": "Zr24 1.89", "F109": "Zr21 1.89", "Zr24": "F139 1.89, F129 1.89, F114 2.02, F115 2.12, F140 2.15, F120 2.17", "Zr21": "F109 1.89, F137 1.89, F138 2.05, F110 2.08, F112 2.13, F124 2.15", "Zr23": "F144 1.86, F111 2.04, F113 2.07, F116 2.07, F132 2.08, F123 2.09", "Zr26": "F89 2.03, F69 2.04, F120 2.05, F91 2.05, F67 2.09, F131 2.10, F128 2.11", "F116": "Zr23 2.07, Zr7 2.21"}, "gap_eV": {"r²SCAN+rVV10": 5.34, "HSE06-D3(BJ)": 6.87}, "dipole_e_Å": -0.05, "positions_Å": "Zr21 18.72 9.60 18.00; Zr23 11.12 11.19 16.97; Zr24 13.94 15.61 17.89; Zr26 16.74 14.57 15.05; F109 17.22 10.01 19.06; F116 12.07 10.85 15.17; F121 15.20 10.43 16.27; F129 13.27 13.93 18.42"}, {"state": "ZrF₃Br", "formula": "ZrBrF₃", "bonded_neighbours_Å": {"Zr1": "F2 1.89, F3 1.89, F4 1.89, Br5 2.50"}, "bader_charges_e": {"Zr1": 2.63, "F2": -0.68, "F3": -0.68, "F4": -0.68, "Br5": -0.6}, "homo_lumo_gap_eV": {"r²SCAN+rVV10": 5.69, "HSE06-D3(BJ)": 6.57}, "positions_Å": "Zr1 8.20 8.30 8.04; F2 8.32 9.48 6.56; F3 8.08 6.53 7.40; F4 9.78 8.47 9.07; Br5 6.20 8.85 9.43"}, {"state": "ZrF₄", "formula": "ZrF₄", "bonded_neighbours_Å": {"Zr1": "F5 1.90, F3 1.90, F2 1.90, F4 1.90"}, "bader_charges_e": {"Zr1": 2.75, "F5": -0.69}}, {"state": "SiBr₄", "formula": "SiBr₄", "bonded_neighbours_Å": {"Si1": "Br4 2.19, Br3 2.19, Br5 2.19, Br2 2.19"}, "bader_charges_e": {"Si1": 2.72, "Br5": -0.68}}, {"state": "SiFBr₃", "formula": "SiBr₃F", "bonded_neighbours_Å": {"Si1": "F2 1.58, Br3 2.18, Br4 2.18, Br5 2.18"}, "bader_charges_e": {"Si1": 2.94, "F2": -0.86, "Br5": -0.69}}]}, "run_times": ["r²SCAN+rVV10 relaxation in our DFT code, with the learned potential PET-MAD choosing the steps, 15 runs (155 to 160 atoms): 52 to 182 s each on 16 vCPUs (AMD EPYC, Intel Xeon).", "r²SCAN+rVV10 single point in our DFT code, with a search for lower electronic states, 15 runs (155 to 160 atoms): 105 to 531 s each on 16 vCPUs (AMD EPYC, AMD EPYC 9755, Intel Xeon).", "search for low forms with the learned potential PET-MAD and D3(BJ), 3 runs (155 to 160 atoms): 1,900 to 3,396 s each on 16 vCPUs (AMD EPYC, Intel Xeon).", "search for low forms with the learned potential PET-MAD and D3(BJ), 3 runs (155 to 160 atoms): 2,904 to 3,748 s each on 32 vCPUs (AMD EPYC).", "rev-vdW-DF2 single point in our DFT code, with a search for lower electronic states, 4 runs (155 to 160 atoms): 51 to 97 s each on 16 vCPUs (AMD EPYC, Intel Xeon).", "RPBE single point in our DFT code, with a search for lower electronic states, 4 runs (155 to 160 atoms): 42 to 113 s each on 16 vCPUs (AMD EPYC, Intel Xeon).", "HSE06-D3(BJ) single point in our DFT code, with a search for lower electronic states, 2 runs (155 to 160 atoms): 21 to 23 s each on one H200.", "ωB97M-V single point in our DFT code, with a search for lower electronic states (160 atoms): 59 s on one H200.", "HSE06-D3(BJ) single point in our DFT code, with a search for lower electronic states (160 atoms): 789 s on 16 vCPUs (AMD EPYC).", "ωB97M-V single point in our DFT code, with a search for lower electronic states (160 atoms): 4,542 s on 16 vCPUs (Intel Xeon).", "search for a molecule's low forms with the learned potential OrbMol-v2, 6 runs (2 to 5 atoms): 9 to 17 s each on 8 vCPUs (AMD EPYC, Intel Xeon).", "r²SCAN+rVV10 relaxation of a molecule in our DFT code, with the learned potential OrbMol-v2 choosing the steps, 6 runs (2 to 5 atoms): 12 to 18 s each on 16 vCPUs (AMD EPYC).", "r²SCAN+rVV10 single point of a molecule in our DFT code, with a search for lower electronic states, 6 runs (2 to 5 atoms): 32 to 153 s each on 8 vCPUs (AMD EPYC, Intel Xeon).", "rev-vdW-DF2 single point of a molecule in our DFT code, with a search for lower electronic states, 6 runs (2 to 5 atoms): 18 to 61 s each on 8 vCPUs (AMD EPYC, Intel Xeon).", "RPBE single point of a molecule in our DFT code, with a search for lower electronic states, 6 runs (2 to 5 atoms): 9 to 30 s each on 8 vCPUs (AMD EPYC, Intel Xeon).", "HSE06-D3(BJ) single point of a molecule in our DFT code, with a search for lower electronic states, 2 runs (2 atoms): 19 to 21 s each on 8 vCPUs (AMD EPYC).", "ωB97M-V single point of a molecule in our DFT code, with a search for lower electronic states, 2 runs (2 atoms): 59 to 66 s each on 8 vCPUs (AMD EPYC).", "HSE06-D3(BJ) single point in our DFT code, with a search for lower electronic states (155 atoms): 22 s on one H100.", "ωB97M-V single point in our DFT code, with a search for lower electronic states, 2 runs (155 atoms): 62 to 63 s each on one H100.", "HSE06-D3(BJ) single point of a molecule in our DFT code, with a search for lower electronic states (5 atoms): 44 s on 16 vCPUs (Intel Xeon).", "ωB97M-V single point of a molecule in our DFT code, with a search for lower electronic states (5 atoms): 124 s on 16 vCPUs (Intel Xeon).", "HSE06-D3(BJ) single point of a molecule in our DFT code, with a search for lower electronic states, 3 runs (5 atoms): 11 to 12 s each on one H200.", "ωB97M-V single point of a molecule in our DFT code, with a search for lower electronic states, 2 runs (5 atoms): 14 to 17 s each on one H200.", "ωB97M-V single point of a molecule in our DFT code, with a search for lower electronic states (5 atoms): 17 s on one H100.", "r²SCAN+rVV10 single point of the bulk crystal in our DFT code, with a search for lower electronic states (30 atoms): 18 s on 16 vCPUs (AMD EPYC).", "rev-vdW-DF2 single point of the bulk crystal in our DFT code, with a search for lower electronic states (30 atoms): 11 s on 16 vCPUs (AMD EPYC).", "RPBE single point of the bulk crystal in our DFT code, with a search for lower electronic states (30 atoms): 10 s on 16 vCPUs (AMD EPYC).", "HSE06-D3(BJ) single point of the bulk crystal in our DFT code, with a search for lower electronic states (30 atoms): 23 s on one H200.", "ωB97M-V single point of the bulk crystal in our DFT code, with a search for lower electronic states (30 atoms): 36 s on one H200."]}